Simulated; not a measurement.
{"formula": "Ag3Au2Zn8", "space_group": "R-3m", "property": "optical response and colour of a metal", "method": {"name": "r²SCAN", "program": "dft", "known_error": "In our tests on 21 metals, its reflectance near 633 nm missed the measured one by 4 percentage points in the median, but by 19 to 28 in copper, TiN and AuAl₂, and in an earlier test by 38 in VN."}, "notes": ["The spectrum is that of independent particles, without local fields or spin–orbit coupling. The free electrons' damping isn't calculated, but taken as 0.1 eV. The transitions between bands are smeared by 0.1 eV, and their lifetimes, which would smooth peaks and dips, are left out.", "A reflectance is a flat surface's at normal incidence, and the colour is that of its mirror reflection in daylight. They and ε are means over polarisations. The film is free-standing and has that mean ε, and the sunlight is AM1.5G. The sphere is far smaller than the wavelength, and a value for a range is a mean over photon energy.", "r²SCAN puts the filled d bands of Ag too high, so any transitions from them begin too low, in a true metal by some tenths of an eV.", "The lowest plasmon is taken as the first energy at which ε₁ rises through zero with an ε₂ under 2, or under 5 if that zero is sharp. The strongest peak of energy loss can lie far higher. Over 8 eV ε₁ often grazes zero, so the plasmon can be many eV wide, and another zero could have counted. Its energy hasn't been tested against measurement."], "structure": {"cell": {"a": 4.991, "c": 28.927}, "sites": [["Ag", "3a", 0, 0, 0], ["Ag", "6c", 0, 0, 0.1835], ["Au", "6c", 0, 0, 0.3605], ["Zn", "6c", 0, 0, 0.2747], ["Zn", "18h", 0.1656, 0.8344, 0.1038]], "relaxed_in": "r²SCAN", "starting_structure": "a calculated one from the Alexandria database"}, "values": {"unscreened_plasma_energy_of_free_electrons_eV": 5.91, "least_unscreened_plasma_energy_over_polarisations_eV": 5.7, "polarisation_of_plasmon_and_onset": "none, as they are those of the mean ε", "lowest_plasmon_eV": 9.89, "interband_onset_eV": null, "reflectance_percent": {"450 nm": 71, "550 nm": 71, "633 nm": 71, "650 nm": 71}, "permittivity_at_633_nm": {"ε1": -16, "ε2": 25}, "interband_ε2": {"0.5 eV": 84, "0.75 eV": 51, "1 eV": 39, "1.25 eV": 33, "1.5 eV": 39, "2 eV": 24, "3 eV": 10, "5 eV": 4.0}, "plasmonic_quality_−ε1/ε2_at_633_nm": 0.63, "colour_CIELAB": {"L*": 87, "a*": -1, "b*": 0, "C*": 1}, "sunlight_absorbed_by_an_opaque_piece_percent": 27, "daylight_through_a_10_nm_film_percent": 17, "width_of_hyperbolic_range_eV": 0.0, "absorption_of_a_small_sphere_in_water_um2_per_um3": {"400 to 700 nm": 12, "700 to 1350 nm": 3.4}, "mean_interband_ε2_from_800_to_2500_nm": 45}, "ground_state": {"method": "r²SCAN", "program": "dft", "energy_above_hull_meV_per_atom": 89, "magnetic_order": "none"}, "notes_on_the_results": {"notes": ["The free electrons' plasma energy is 5.91 eV (5.7 across c and 6.3 along c). With the transitions between bands, the lowest plasmon lies at 9.89 eV, where the mean ε₁ rises through zero and ε₂, with the free electrons' part, is 1.7.", "The mean ε₂ of the transitions between bands is already over 1 at 0.3 eV, the lowest energy that is looked at, so no onset is given. A clear window, in which it stays under 1 just above the plasmon, is looked for only where the plasmon lies under 5 eV.", "At 633 nm, depending on the polarisation, it reflects 69% across c and 73% along c, a contrast of 4 points.", "The absorption of a small sphere of it in water has no strong, clear peak between 0.5 and 5 eV, but rises to 133 μm² per μm³ by 5 eV. The sphere's plasmon needs ε₁ near −3.5 and a small ε₂."]}, "run_times": {"this_property": ["r²SCAN single point with independent-particle optics (13 atoms, 338 k-points, 169-point k-mesh for the optics, 160 bands, k·p interpolation between the k-points): 2.8 min on 4 vCPUs (Intel Xeon)."]}}